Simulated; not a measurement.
{"material": "Pt(111) on TaSi₂(10−11) (C40 structure)", "family": "metal films on ceramics with which they would react", "design": {"metal": "Pt(111)", "substrate": "TaSi2(10-11)"}, "interface": "Pt(111) on TaSi₂(10−11) (C40 structure)", "metal_structure": "fcc", "model": "A clean film on a clean face, at 0 K. It is strained to a common cell with at least six of its atoms to a layer, and never to a smaller one or a multiple of that, even where the two lattices match, so it usually meets the face at many different sites. The work of adhesion is the work to part them, or twice the metal's surface energy if that is less. The contact angle follows from it by the Young–Dupré equation.", "method": "r²SCAN+rVV10 with PAW at 450 eV, in the DFT code. The learned potential PET-MAD searched for the face's reconstruction and the film's placing, and DFT relaxed the lowest that it found, with the ceramic's lower half held and the film's outer layers rigid. There is no dipole correction. Each material's crystal and surface energy, and an insulator's band edges, were calculated once beforehand, and aren't among this design's timed runs.", "check_against_measurements": {"summary": "This method failed its check. On 45 pairs that would react, changes in the work of adhesion were 1.3 J/m² from those of liquid drops, mostly read at second hand, where 0.45 was allowed and predicting none gives 0.94. Under half of the large changes had the right sign. The drops' works were divided by 0.78, for temperature. A real drop lies on the products of its reaction, while this film lies on the unreacted crystal. The angle was not scored, and the height and any barrier are unchecked.", "properties": {}}, "known_limit": "The work to part is the strained film's, while the metal's surface energy is the unstrained one. The contact angle, the cap on the work of adhesion and any interface energy therefore mix the two, and may be biased where the strain changes the film's area by over 5%, as it does in this cell. The size of that bias wasn't calculated.", "work_of_adhesion_J_per_m2": 4.2, "work_to_part_J_per_m2": 4.43, "work_to_part_before_sides_relax_J_per_m2": 4.88, "work_to_part_by_PET_MAD_J_per_m2": 3.77, "given_back_as_sides_relax_J_per_m2": {"film": 0.32, "ceramic": 0.13}, "contact_angle_degrees": 0, "metal_surface_energy_J_per_m2": 2.1, "ceramic_surface_energy_mean_of_both_faces_J_per_m2": 2.44, "first_layer_above_highest_ceramic_atom_angstrom": 1.62, "first_layer_to_nearest_ceramic_atom": {"Pt–Si": {"least_angstrom": 2.27, "mean_angstrom": 2.6, "film_atoms": 12, "film_atoms_near_the_least": 9, "near_means_within_angstrom": 0.35}, "Pt–Ta": {"least_angstrom": 2.63, "mean_angstrom": 2.88, "film_atoms": 12, "film_atoms_near_the_least": 8, "near_means_within_angstrom": 0.35}}, "in_the_top_angstrom_of_a_cell_of_the_bare_face": "2 Si and 1 Ta", "area_angstrom2": 73.9, "film_principal_strains": [-0.0257, -0.0535], "angle_as_laid_between_film_shortest_in_plane_bond_and_face_shortest_repeat_degrees": 14.0, "k_mesh": [3, 3, 1], "crystals": ["TaSi₂ is indexed in P6422, with a = 4.767 Å, c = 6.556 Å, as DFT relaxed it. It started from the Crystallography Open Database's entry 1532207, which PET-MAD relaxed first."], "structure_relaxed_by_PET_MAD": {"cell_angstrom": [[-6.704, -4.556, 0.0], [2.803, -9.112, 0.0], [0.0, 0.0, 29.751]], "elements": ["Si", "Si", "Si", "Si", "Si", "Si", "Si", "Si", "Ta", "Ta", "Ta", "Ta", "Ta", "Ta", "Si", "Si", "Si", "Si", "Si", "Si", "Si", "Si", "Si", "Si", "Si", "Si", "Ta", "Ta", "Ta", "Ta", "Ta", "Ta", "Si", "Si", "Si", "Si", "Si", "Si", "Si", "Si", "Si", "Si", "Si", "Si", "Ta", "Ta", "Ta", "Ta", "Ta", "Ta", "Si", "Si", "Si", "Si", "Pt", "Pt", "Pt", "Pt", "Pt", "Pt", "Pt", "Pt", "Pt", "Pt", "Pt", "Pt", "Pt", "Pt", "Pt", "Pt", "Pt", "Pt", "Pt", "Pt", "Pt", "Pt", "Pt", "Pt", "Pt", "Pt", "Pt", "Pt", "Pt", "Pt", "Pt", "Pt", "Pt", "Pt", "Pt", "Pt", "Pt", "Pt", "Pt", "Pt", "Pt", "Pt", "Pt", "Pt", "Pt", "Pt", "Pt", "Pt"], "positions_angstrom": [[0.242, -3.622, 5.619], [1.643, -8.178, 5.619], [-1.694, -4.965, 5.5], [-0.292, -9.521, 5.5], [-5.029, -3.959, 6.242], [-3.627, -8.515, 6.242], [-2.463, -2.119, 6.922], [-1.061, -6.675, 6.922], [-0.082, -1.247, 6.799], [1.32, -5.803, 6.799], [-2.145, -10.603, 7.307], [-3.546, -6.047, 7.307], [-1.096, -4.055, 8.021], [0.306, -8.611, 8.021], [-3.916, -12.428, 7.916], [-5.317, -7.872, 7.916], [-3.64, -3.614, 8.404], [-2.238, -8.169, 8.404], [-3.984, -9.892, 9.058], [-5.385, -5.336, 9.058], [-1.108, -1.497, 9.158], [0.293, -6.053, 9.158], [-0.751, -10.197, 9.733], [-2.153, -5.642, 9.733], [0.304, -3.706, 10.234], [1.706, -8.262, 10.234], [-2.53, -11.999, 10.262], [-3.931, -7.443, 10.262], [-2.172, -3.158, 10.877], [-0.781, -7.721, 10.851], [0.273, -1.16, 11.457], [1.694, -5.689, 11.437], [-2.515, -9.556, 11.469], [-3.927, -4.995, 11.427], [0.57, -9.779, 11.971], [-0.791, -5.222, 12.005], [-1.187, -11.514, 12.572], [-2.546, -6.954, 12.551], [-3.626, -12.222, 12.57], [-5.017, -7.72, 12.607], [-0.746, -2.712, 13.334], [0.622, -7.276, 13.177], [-3.608, -9.879, 13.789], [-4.969, -5.34, 13.715], [-2.575, -4.504, 13.734], [-1.17, -9.082, 13.766], [2.068, -9.327, 14.234], [0.624, -4.734, 14.442], [-2.273, -12.003, 14.896], [-3.566, -7.385, 14.86], [-2.599, -1.988, 14.984], [-0.994, -6.782, 15.036], [0.682, -2.196, 15.387], [1.832, -6.904, 15.267], [-3.65, -19.892, 17.046], [-3.851, -17.285, 17.153], [-4.004, -14.515, 17.117], [-1.178, -21.016, 17.318], [-1.418, -18.331, 16.822], [-1.56, -15.667, 17.272], [-1.62, -13.071, 17.228], [1.015, -19.468, 16.906], [-5.896, -21.392, 17.1], [-6.081, -18.669, 16.21], [-6.159, -16.106, 17.257], [-3.534, -22.498, 16.275], [-4.302, -21.309, 19.454], [-4.466, -18.67, 19.507], [-4.6, -15.997, 19.588], [-1.956, -22.447, 19.564], [-2.084, -19.783, 19.57], [-2.217, -17.15, 19.57], [-2.366, -14.472, 19.63], [0.324, -20.913, 19.629], [0.158, -18.271, 19.45], [0.035, -15.614, 19.548], [-6.812, -17.522, 19.593], [-4.17, -23.936, 19.537], [-4.999, -22.766, 21.985], [-5.141, -20.108, 21.985], [-5.284, -17.451, 21.985], [-5.426, -14.793, 21.985], [-2.765, -21.248, 21.985], [-2.907, -18.59, 21.985], [-3.049, -15.932, 21.985], [-3.191, -13.275, 21.985], [-0.53, -19.729, 21.985], [-0.672, -17.071, 21.985], [-0.814, -14.414, 21.985], [-0.957, -11.756, 21.985], [-3.604, -19.982, 24.251], [-3.746, -17.324, 24.251], [-3.889, -14.667, 24.251], [-1.228, -21.121, 24.251], [-1.37, -18.463, 24.251], [-1.512, -15.806, 24.251], [-1.654, -13.148, 24.251], [1.007, -19.602, 24.251], [-5.839, -21.501, 24.251], [-5.981, -18.843, 24.251], [-6.123, -16.185, 24.251], [-3.462, -22.64, 24.251]]}, "structure_relaxed_by_DFT": {"cell_angstrom": [[-6.704, -4.556, 0.0], [2.803, -9.112, 0.0], [0.0, 0.0, 29.751]], "elements": ["Si", "Si", "Si", "Si", "Si", "Si", "Si", "Si", "Ta", "Ta", "Ta", "Ta", "Ta", "Ta", "Si", "Si", "Si", "Si", "Si", "Si", "Si", "Si", "Si", "Si", "Si", "Si", "Ta", "Ta", "Ta", "Ta", "Ta", "Ta", "Si", "Si", "Si", "Si", "Si", "Si", "Si", "Si", "Si", "Si", "Si", "Si", "Ta", "Ta", "Ta", "Ta", "Ta", "Ta", "Si", "Si", "Si", "Si", "Pt", "Pt", "Pt", "Pt", "Pt", "Pt", "Pt", "Pt", "Pt", "Pt", "Pt", "Pt", "Pt", "Pt", "Pt", "Pt", "Pt", "Pt", "Pt", "Pt", "Pt", "Pt", "Pt", "Pt", "Pt", "Pt", "Pt", "Pt", "Pt", "Pt", "Pt", "Pt", "Pt", "Pt", "Pt", "Pt", "Pt", "Pt", "Pt", "Pt", "Pt", "Pt", "Pt", "Pt", "Pt", "Pt", "Pt", "Pt"], "positions_angstrom": [[0.242, -3.622, 5.619], [1.643, -8.178, 5.619], [-1.694, -4.965, 5.5], [-0.292, -9.521, 5.5], [-5.029, -3.959, 6.242], [-3.627, -8.515, 6.242], [-2.463, -2.119, 6.922], [-1.061, -6.675, 6.922], [-0.082, -1.247, 6.799], [1.32, -5.803, 6.799], [-2.145, -10.603, 7.307], [-3.546, -6.047, 7.307], [-1.096, -4.055, 8.021], [0.306, -8.611, 8.021], [-3.916, -12.428, 7.916], [-5.317, -7.872, 7.916], [-3.64, -3.614, 8.404], [-2.238, -8.169, 8.404], [-3.984, -9.892, 9.058], [-5.385, -5.336, 9.058], [-1.108, -1.497, 9.158], [0.293, -6.053, 9.158], [-0.751, -10.197, 9.733], [-2.153, -5.642, 9.733], [0.304, -3.706, 10.234], [1.706, -8.262, 10.234], [-2.53, -11.999, 10.262], [-3.931, -7.443, 10.262], [-2.168, -3.15, 10.874], [-0.774, -7.709, 10.862], [0.294, -1.152, 11.489], [1.705, -5.701, 11.458], [-2.496, -9.547, 11.475], [-3.898, -4.994, 11.471], [0.588, -9.771, 11.982], [-0.811, -5.211, 11.979], [-1.171, -11.514, 12.578], [-2.573, -6.94, 12.55], [-3.578, -12.268, 12.602], [-4.999, -7.73, 12.61], [-0.75, -2.729, 13.335], [0.648, -7.274, 13.239], [-3.538, -9.91, 13.794], [-4.942, -5.336, 13.765], [-2.542, -4.511, 13.798], [-1.136, -9.052, 13.794], [2.096, -9.31, 14.295], [0.701, -4.726, 14.442], [-2.186, -12.0, 14.924], [-3.584, -7.453, 14.852], [-2.554, -1.959, 14.897], [-1.132, -6.604, 14.878], [0.673, -2.214, 15.374], [1.945, -6.849, 15.257], [-3.711, -20.035, 16.88], [-3.887, -17.4, 17.056], [-4.029, -14.662, 17.164], [-1.284, -21.172, 17.322], [-1.459, -18.467, 16.826], [-1.588, -15.822, 17.275], [-1.711, -13.2, 17.212], [0.93, -19.619, 17.131], [-5.903, -21.568, 16.94], [-6.146, -18.844, 16.529], [-6.226, -16.242, 17.148], [-3.565, -22.718, 16.461], [-4.303, -21.361, 19.344], [-4.468, -18.726, 19.422], [-4.616, -16.067, 19.535], [-1.963, -22.508, 19.586], [-2.095, -19.829, 19.531], [-2.233, -17.211, 19.538], [-2.371, -14.541, 19.605], [0.317, -20.966, 19.587], [0.152, -18.299, 19.482], [0.041, -15.665, 19.498], [-6.814, -17.586, 19.546], [-4.172, -23.99, 19.501], [-4.995, -22.753, 21.917], [-5.137, -20.096, 21.917], [-5.279, -17.438, 21.917], [-5.421, -14.781, 21.917], [-2.76, -21.235, 21.917], [-2.902, -18.577, 21.917], [-3.045, -15.92, 21.917], [-3.187, -13.262, 21.917], [-0.526, -19.716, 21.917], [-0.668, -17.059, 21.917], [-0.81, -14.401, 21.917], [-0.952, -11.743, 21.917], [-3.6, -19.969, 24.183], [-3.742, -17.312, 24.183], [-3.884, -14.654, 24.183], [-1.223, -21.108, 24.183], [-1.365, -18.451, 24.183], [-1.508, -15.793, 24.183], [-1.65, -13.135, 24.183], [1.011, -19.59, 24.183], [-5.834, -21.488, 24.183], [-5.977, -18.83, 24.183], [-6.119, -16.173, 24.183], [-3.458, -22.627, 24.183]]}, "work_of_adhesion_is_capped": "The calculated work to part is larger than the metal's own work of cohesion, so the work of adhesion is the latter. The work to part is the interface's, and a margin of under about 0.1 J/m² doesn't settle which would break first.", "notes_on_the_results": {"warnings": ["By PET-MAD's energies of known phases, these two would react, by 0.62 eV an atom. This is their contact before any new phase has grown."]}, "run_times": ["search of a film's placings with PET-MAD (102 atoms): 154 s on 16 vCPUs (AMD EPYC).", "r²SCAN+rVV10 relaxation of a slab, 5 runs (48 to 102 atoms): 43 to 799 s each on 16 vCPUs (AMD EPYC, Intel Xeon)."]}